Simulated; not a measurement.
{"material": "amorphous SiO₂/largely crystalline HfO₂ with an oxide layer of 75% B and 25% Nb", "family": "dipole layers between amorphous silica and largely crystalline hafnia", "design": {"dopant": "Nb", "codopant": "B", "share": 75}, "added_cations_1e14_per_cm2": {"B": 5.44, "Nb": 1.81}, "method": "Learned potentials made this structure. NEP89 quenched the two films, and PET-MAD relaxed them, and then, with every mass set to 25 u, melted the middle of the stack at 5000 K, held it at 3200 K for 4.5 ps, cooled it to 1400 K in 9 ps and then to 100 K, and relaxed it. r²SCAN at 500 eV (PAW, Γ point, dipole correction) then relaxed it for up to 12 steps, towards 0.12 eV/Å. Atoms tagged 0 stayed where the potentials put them, and those tagged 2 moved as one body. The undoped stacks' and crystalline oxides' values were calculated beforehand in the DFT code, with the same PAW files. A threshold shift is the vacuum step of a blank, which is the same stack with a layer of HfO₂, less this stack's.", "check_against_measurements": "This method missed its check: for six elements, differences between mean shifts were 0.32 V off, where 0.25 was allowed and predicting no change gives 0.44. That supports a large change's direction, and not its size. The other quantities are unchecked. No measured shift was compared for B. No measured shift was compared for Nb.", "limits": "There is no silicon channel, gate metal or fixed charge, and the layer was put at the interface by hand. The potentials have no explicit long-range electrostatics. PET-MAD's energies favour large dipoles more than r²SCAN's do, so it probably exaggerates differences between layers. The slab's free faces can set its gap. The melt's height is fixed by an assumed volume for each oxide, which the added thickness mostly repeats.", "note": "This is one small glass. Its step scatters from glass to glass by 0.6 to 1.2 V, depending on the layer, so only the mean of many is a prediction. A state's shares are as the DFT code divides it among the atoms, and another division would give other shares.", "zero_of_the_shifts": "The blank only adds HfO₂ to HfO₂, which should shift nothing, yet its vacuum step lies 0.26 ± 0.05 V from that of the stack with no layer, for an unknown cause. So the zero of these shifts is unsure by about that much, and those from the blank were mostly more negative than the measured ones. This layer's mean shift is negative from the blank and positive from the stack with no layer, so the calculation doesn't show which way it moves a threshold.", "threshold_shift_of_all_cells_V": {"mean": -0.099, "standard_error": 0.079, "cells": 126, "mean_from_the_stack_with_no_layer": 0.168}, "r2SCAN": {"vacuum_step_hafnia_less_silica_eV": -0.808, "slab_gap_eV": 2.819, "highest_filled_state_shares": {"O": 0.97, "Si": 0.0, "Hf": 0.03, "B": 0.0, "Nb": 0.0}, "lowest_empty_state_shares": {"O": 0.29, "Si": 0.0, "Hf": 0.06, "B": 0.0, "Nb": 0.64}, "threshold_shift_V": -0.482, "largest_force_left_eV_per_angstrom": 0.119, "dopants": {"B": {"effective_coordination_number": 2.97, "oxygen_bond_angstrom": 1.373, "share_of_its_oxygens_on_Si": 0.35, "share_of_its_oxygens_on_Hf": 0.53}, "Nb": {"effective_coordination_number": 4.64, "oxygen_bond_angstrom": 1.916, "share_of_its_oxygens_on_Si": 0.0, "share_of_its_oxygens_on_Hf": 0.8}}, "Si_O_Si_bridges": 43, "oxygens_on_one_Si": 10, "O_O_bonds": 0}, "structure_from_the_learned_potentials": {"cell_angstrom": [10.5, 10.5, 29.0], "elements": "O Si O Si O O O Si Si Si Si O O O O O O O Si O O O O O O O O Si Si O O O Si Si Si Si O O O O O Si O Si Si O O Si O O O Si Si Si O O Si O O O O O O O O O O Si Si O O Si O O O Hf Hf O O O O Hf Hf O O Hf O O O Hf Hf O Hf O O O O O O Hf Hf Hf O Hf Hf O O O O O O O O O Hf Hf Hf O O O O Hf Hf O O O Hf O O Hf O Hf Hf O Hf O O O O Hf O O O O O O O B B B O Nb O B O O Nb O O O B B O O O O", "tags": "0001110010001000011100110010001011000011000011100001111111001111101111101221112211222212211111211122221112111111111222212222221111212121221222221111111111111111111111", "positions_angstrom": [[5.39, 8.342, 5.798], [2.246, 3.444, 5.882], [2.34, 6.485, 7.866], [3.659, 9.1, 10.756], [9.034, 5.089, 10.581], [6.621, 8.379, 12.733], [1.194, 2.421, 5.164], [0.856, 8.887, 6.38], [8.947, 4.027, 9.379], [4.861, 2.137, 6.496], [2.404, 6.354, 6.237], [0.125, 1.775, 7.489], [9.402, 10.01, 10.563], [1.341, 10.381, 5.943], [5.27, 7.155, 8.113], [6.27, 3.005, 6.508], [5.158, 4.375, 8.356], [3.309, 3.819, 10.096], [2.13, 1.065, 10.918], [4.632, 6.792, 13.266], [3.773, 2.955, 5.589], [7.704, 4.504, 8.392], [9.845, 1.386, 12.595], [3.332, 4.623, 12.725], [3.962, 6.274, 5.868], [1.108, 8.76, 7.978], [2.576, 8.153, 10.008], [6.443, 4.4, 7.361], [5.823, 9.786, 6.411], [7.312, 9.922, 5.822], [7.058, 0.373, 10.054], [1.628, 7.661, 5.642], [3.853, 5.562, 13.911], [7.072, 1.909, 10.495], [0.986, 2.712, 8.469], [5.941, 8.342, 8.969], [6.418, 5.698, 6.369], [5.719, 9.681, 8.04], [3.43, 0.195, 10.475], [9.692, 6.714, 12.36], [4.353, 1.982, 8.047], [0.433, 1.247, 5.986], [5.031, 0.62, 5.938], [8.786, 10.09, 6.375], [10.125, 10.397, 11.975], [5.101, 8.543, 10.297], [3.872, 9.038, 12.375], [1.553, 7.498, 8.879], [9.752, 8.802, 6.112], [9.444, 0.815, 5.523], [1.853, 4.984, 5.546], [2.478, 3.945, 11.533], [10.361, 5.911, 11.108], [5.068, 8.337, 13.218], [1.204, 10.447, 11.633], [2.304, 2.354, 11.896], [9.849, 2.376, 13.849], [5.029, 9.015, 14.736], [0.121, 3.906, 9.116], [8.699, 10.322, 7.991], [7.532, 8.389, 9.355], [5.664, 2.616, 10.208], [8.406, 2.565, 9.818], [0.4, 6.813, 9.815], [1.508, 1.684, 9.572], [2.088, 3.343, 7.48], [1.114, 4.863, 11.454], [8.217, 9.888, 9.473], [4.525, 3.166, 9.202], [0.825, 2.993, 14.147], [7.319, 2.088, 12.088], [5.295, 6.881, 6.511], [4.365, 6.437, 18.95], [7.741, 0.436, 23.832], [7.413, 9.186, 22.018], [2.268, 5.812, 19.07], [7.042, 4.671, 14.716], [6.712, 9.514, 17.757], [10.182, 0.441, 23.781], [4.885, 9.192, 21.822], [2.714, 6.067, 14.99], [0.071, 0.257, 18.488], [1.051, 3.936, 22.307], [2.49, 3.934, 23.834], [4.932, 7.44, 23.78], [8.887, 5.686, 23.407], [10.427, 7.275, 16.102], [7.741, 3.936, 23.836], [2.164, 2.186, 22.02], [7.612, 3.186, 17.447], [8.403, 7.92, 13.452], [6.673, 1.68, 18.1], [4.487, 3.457, 16.404], [3.763, 0.645, 19.797], [2.491, 0.435, 23.833], [2.484, 4.033, 19.989], [8.01, 7.313, 17.644], [6.349, 0.145, 20.144], [7.413, 2.187, 22.02], [3.636, 5.685, 23.408], [3.637, 9.184, 23.407], [6.301, 3.937, 22.309], [9.535, 1.949, 17.664], [6.28, 5.486, 19.275], [7.449, 9.13, 19.65], [2.163, 9.186, 22.019], [4.303, 8.815, 18.747], [6.681, 7.353, 20.13], [9.698, 9.353, 13.092], [9.354, 1.804, 15.299], [1.191, 0.323, 20.157], [5.945, 4.574, 17.51], [1.642, 9.372, 18.163], [0.455, 5.481, 18.4], [3.912, 2.693, 20.041], [1.05, 0.436, 22.308], [8.887, 2.186, 23.409], [10.182, 3.941, 23.778], [10.136, 2.193, 21.823], [0.021, 10.061, 16.518], [7.742, 7.436, 23.833], [1.051, 7.436, 22.305], [8.886, 9.186, 23.408], [2.491, 7.434, 23.832], [10.135, 9.195, 21.822], [10.135, 5.695, 21.822], [5.175, 0.404, 18.271], [3.108, 4.898, 17.088], [6.681, 4.304, 12.789], [9.416, 5.89, 17.326], [2.163, 5.684, 22.019], [2.687, 9.368, 19.932], [6.301, 7.436, 22.308], [5.181, 7.459, 16.971], [6.3, 0.435, 22.307], [8.15, 4.777, 18.708], [7.414, 5.685, 22.021], [10.182, 7.441, 23.778], [1.89, 7.48, 20.14], [3.636, 2.185, 23.409], [4.886, 2.192, 21.825], [4.931, 3.94, 23.78], [4.932, 0.437, 23.78], [4.885, 5.694, 21.824], [7.938, 9.079, 15.147], [2.97, 2.806, 15.248], [4.965, 4.851, 14.868], [4.576, 7.584, 18.192], [7.541, 3.281, 12.67], [1.643, 2.668, 15.228], [0.98, 2.211, 16.381], [1.19, 8.638, 16.391], [6.457, 2.974, 15.692], [2.753, 6.0, 16.36], [4.182, 2.373, 18.068], [2.356, 7.049, 17.174], [6.934, 8.177, 16.363], [2.674, 9.163, 15.301], [9.265, 9.611, 19.173], [7.376, 6.655, 14.931], [3.995, 9.579, 15.519], [10.126, 1.974, 16.41], [4.328, 10.458, 16.476], [5.665, 3.85, 20.164], [8.679, 4.492, 16.097], [8.679, 3.496, 13.496]]}, "structure_after_r2SCAN": {"cell_angstrom": [10.5, 10.5, 29.0], "elements": "O Si O Si O O O Si Si Si Si O O O O O O O Si O O O O O O O O Si Si O O O Si Si Si Si O O O O O Si O Si Si O O Si O O O Si Si Si O O Si O O O O O O O O O O Si Si O O Si O O O Hf Hf O O O O Hf Hf O O Hf O O O Hf Hf O Hf O O O O O O Hf Hf Hf O Hf Hf O O O O O O O O O Hf Hf Hf O O O O Hf Hf O O O Hf O O Hf O Hf Hf O Hf O O O O Hf O O O O O O O B B B O Nb O B O O Nb O O O B B O O O O", "tags": "0001110010001000011100110010001011000011000011100001111111001111101111101221112211222212211111211122221112111111111222212222221111212121221222221111111111111111111111", "positions_angstrom": [[5.39, 8.342, 5.798], [2.246, 3.444, 5.882], [2.34, 6.485, 7.866], [3.687, 9.02, 10.796], [9.064, 5.056, 10.592], [6.707, 8.148, 12.704], [1.194, 2.421, 5.164], [0.856, 8.887, 6.38], [8.947, 4.018, 9.373], [4.861, 2.137, 6.496], [2.404, 6.354, 6.237], [0.125, 1.775, 7.489], [9.42, 9.907, 10.527], [1.341, 10.381, 5.943], [5.27, 7.155, 8.113], [6.27, 3.005, 6.508], [5.158, 4.375, 8.356], [3.33, 3.742, 10.088], [2.138, 0.974, 10.877], [4.742, 6.542, 13.256], [3.773, 2.955, 5.589], [7.704, 4.504, 8.392], [9.909, 1.235, 12.562], [3.416, 4.424, 12.706], [3.962, 6.274, 5.868], [1.108, 8.76, 7.978], [2.597, 8.115, 10.005], [6.443, 4.4, 7.361], [5.823, 9.786, 6.411], [7.312, 9.922, 5.822], [7.077, 0.325, 10.03], [1.628, 7.661, 5.642], [3.995, 5.296, 13.911], [7.109, 1.86, 10.457], [0.986, 2.712, 8.469], [5.941, 8.342, 8.969], [6.418, 5.698, 6.369], [5.719, 9.681, 8.04], [3.469, 0.116, 10.52], [9.826, 6.58, 12.406], [4.353, 1.982, 8.047], [0.433, 1.247, 5.986], [5.031, 0.62, 5.938], [8.786, 10.09, 6.375], [10.157, 10.252, 11.934], [5.136, 8.515, 10.312], [3.943, 8.838, 12.399], [1.553, 7.498, 8.879], [9.752, 8.802, 6.112], [9.444, 0.815, 5.523], [1.853, 4.984, 5.546], [2.511, 3.829, 11.525], [10.429, 5.829, 11.102], [5.154, 8.093, 13.196], [1.228, 10.319, 11.556], [2.304, 2.245, 11.871], [9.953, 2.162, 13.857], [5.16, 8.711, 14.727], [0.121, 3.906, 9.116], [8.699, 10.322, 7.991], [7.539, 8.348, 9.309], [5.712, 2.593, 10.19], [8.427, 2.54, 9.778], [0.43, 6.769, 9.82], [1.535, 1.65, 9.543], [2.088, 3.343, 7.48], [1.174, 4.774, 11.439], [8.227, 9.836, 9.453], [4.56, 3.145, 9.2], [0.929, 2.77, 14.163], [7.412, 1.965, 12.04], [5.295, 6.881, 6.511], [4.499, 5.961, 18.889], [7.733, -0.107, 23.795], [7.404, 8.643, 21.981], [2.399, 5.336, 19.031], [7.163, 4.388, 14.748], [6.802, 9.082, 17.792], [10.173, -0.102, 23.744], [4.876, 8.649, 21.785], [2.842, 5.746, 14.982], [0.188, -0.186, 18.455], [1.042, 3.393, 22.27], [2.482, 3.392, 23.797], [4.923, 6.898, 23.743], [8.878, 5.143, 23.37], [10.552, 6.864, 16.101], [7.732, 3.393, 23.799], [2.155, 1.643, 21.982], [7.758, 2.736, 17.386], [8.475, 7.732, 13.467], [6.798, 1.25, 18.05], [4.624, 3.032, 16.353], [3.825, 0.169, 19.726], [2.483, -0.108, 23.796], [2.554, 3.53, 19.915], [8.169, 6.954, 17.682], [6.413, -0.359, 20.125], [7.405, 1.644, 21.983], [3.627, 5.142, 23.371], [3.628, 8.641, 23.37], [6.292, 3.394, 22.272], [9.703, 1.539, 17.624], [6.386, 4.984, 19.274], [7.556, 8.637, 19.675], [2.155, 8.643, 21.982], [4.386, 8.341, 18.703], [6.754, 6.855, 20.103], [9.713, 9.203, 13.036], [9.487, 1.498, 15.276], [1.272, -0.19, 20.143], [6.078, 4.13, 17.476], [1.712, 8.877, 18.166], [0.589, 5.024, 18.358], [3.971, 2.203, 19.988], [1.041, -0.107, 22.271], [8.878, 1.644, 23.372], [10.173, 3.398, 23.74], [10.127, 1.65, 21.786], [0.184, 9.664, 16.466], [7.733, 6.893, 23.796], [1.042, 6.893, 22.268], [8.878, 8.643, 23.371], [2.482, 6.892, 23.794], [10.126, 8.652, 21.785], [10.126, 5.152, 21.785], [5.293, -0.031, 18.262], [3.237, 4.471, 17.02], [6.834, 4.169, 12.789], [9.534, 5.492, 17.346], [2.155, 5.142, 21.982], [2.785, 8.862, 19.927], [6.292, 6.893, 22.27], [5.345, 7.036, 16.935], [6.292, -0.108, 22.27], [8.264, 4.327, 18.689], [7.405, 5.142, 21.984], [10.174, 6.898, 23.741], [1.996, 6.969, 20.113], [3.628, 1.642, 23.372], [4.877, 1.649, 21.788], [4.922, 3.397, 23.743], [4.923, -0.105, 23.742], [4.876, 5.152, 21.787], [8.058, 8.794, 15.192], [3.112, 2.434, 15.157], [5.084, 4.533, 14.852], [4.702, 7.124, 18.147], [7.665, 3.129, 12.661], [1.782, 2.337, 15.184], [1.148, 1.812, 16.319], [1.329, 8.217, 16.378], [6.598, 2.615, 15.628], [2.883, 5.606, 16.345], [4.31, 1.954, 18.02], [2.493, 6.631, 17.181], [7.088, 7.809, 16.386], [2.815, 8.764, 15.298], [9.326, 9.233, 19.125], [7.52, 6.367, 14.917], [4.112, 9.22, 15.513], [10.297, 1.587, 16.378], [4.43, 10.104, 16.468], [5.732, 3.339, 20.127], [8.801, 4.148, 16.085], [8.785, 3.287, 13.527]]}, "run_times": ["melt and quench of 2 cells with the learned potential PET-MAD, 64 runs (166 atoms): 2,622 to 7,358 s each on 4 vCPUs (AMD EPYC, Intel Xeon).", "r²SCAN relaxation, 128 runs (166 atoms): 108 to 1,376 s each on 16 vCPUs (AMD EPYC, Intel Xeon).", "HSE06 single point, 4 runs (166 atoms): 600 to 848 s each on 16 vCPUs (AMD EPYC, Intel Xeon)."]}